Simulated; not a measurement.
{"formula": "SrCu(OH)4·H2O", "space_group": "P2/c", "property": "orbital make-up of the electronic states", "method": {"name": "r²SCAN+U (U = 3 eV on Cu), with Löwdin's projections of the states", "program": "our DFT code", "known_error": "In our tests on eleven compounds of Cr to Ni, VASP's U, which acts on other orbitals than our DFT code's, gave the d states 1 to 9 points more of the valence edge, in one made the lowest empty state another band's, and moved the d states' centre up by up to 0.4 eV and the anion's p down by up to 0.6 in the five where those were compared, while another choice of orbitals often changes a share by 10 to 60% of itself."}, "notes": ["Our DFT code projects the states on free atoms' orbitals, made orthogonal by Löwdin's method, and our own script averages over energy, so counts and shares are approximate.", "A shell's centre is the mean energy of the middle 80% of its filled states, over all its element's atoms, and its marks are the means around their 10% and 90% points. Its count includes its share of the bonds, so a formally empty shell has one too.", "What a shell has below the lowest energy that is counted, as in the 2s bands of N, O and F, is left out, so its count can be short.", "Energies are from the valence-band top, and states are counted down to −12 eV. A shell may have gaps between its marks, so its centre is a mean and needn't be a level. Weight in a distant band can pull a mark far out, and the centre too.", "The U lowers the filled states of the shell that it acts on and raises the empty ones, so these figures depend on its size.", "The shares of the highest filled and the lowest empty state are means over any states that are degenerate with them. Those within 0.3 eV can differ, since a flatter band nearby can outweigh that state.", "The rest of the states lies in shells that aren't named, such as most elements' outer s, or in no orbital, as between the atoms. Most metals' empty p shells aren't projected on, so their neighbours' counts and shares take in part of that weight.", "The empty d shell of Sr is projected on for the shares, and not for the counts.", "The d shell of Sr is wide enough to take in part of the neighbours' states, so its weight in the filled states can be too high.", "The remaining notes are on the crystal's structure and ground state.", "In our tests on ten oxides and oxychlorides of divalent Cu, the gap in r²SCAN with a U missed measured ones by 0.4 eV on average, and was from 1.0 too narrow to 0.4 too wide.", "r²SCAN+U can choose the wrong magnetic order, or give one to a crystal that really has none."], "caution": "The crystal's structure or ground state is in some doubt; see the notes after the results.", "structure": {"cell": {"a": 5.371, "b": 6.23, "c": 7.908, "beta": 108.05}, "sites": [["Sr", "2e", 0, 0.4512, 0.25], ["Cu", "2a", 0, 0, 0], ["O", "2f", 0.5, 0.6156, 0.25], ["O", "4g", 0.1538, 0.2793, 0.0029], ["O", "4g", 0.2822, 0.1535, 0.4438], ["H", "4g", 0.3416, 0.2679, 0.0311], ["H", "4g", 0.3715, 0.0475, 0.3953], ["H", "4g", 0.433, 0.29, 0.6457]], "relaxed_in": "r²SCAN+U (U = 3 eV on Cu)", "starting_structure": "a calculated one from the Materials Project"}, "values": {"filled_shells": {"Cu 3d": {"electrons_per_atom": 9.2, "centre_eV": -3.44, "lower_mark_eV": -5.5, "upper_mark_eV": -1.6}, "O 2p": {"electrons_per_atom": 5.1, "centre_eV": -3.38, "lower_mark_eV": -6.9, "upper_mark_eV": -1.3}, "H 1s": {"electrons_per_atom": 0.3, "centre_eV": -6.56, "lower_mark_eV": -8.3, "upper_mark_eV": -4.2}}, "shares_within_0.3_eV_of_the_valence_band_top_percent": {"O 2p": 71, "Cu 3d": 23, "Sr 4d": 2, "H 1s": 1, "the rest": 4}, "shares_within_0.3_eV_of_the_conduction_band_bottom_percent": {"Cu 3d": 63, "O 2p": 29, "Sr 4d": 2, "H 1s": 1, "the rest": 5}, "shares_of_the_highest_filled_state_percent": {"O 2p": 74, "Cu 3d": 23, "the rest": 3}, "shares_of_the_lowest_empty_state_percent": {"Cu 3d": 63, "O 2p": 27, "H 1s": 3, "the rest": 6}, "other_spins_edge_below_the_valence_band_top_eV": 0.87, "other_spins_edge_above_the_conduction_band_bottom_eV": 0.95, "top_and_bottom_have_opposite_spins": true}, "ground_state": {"method": "r²SCAN+U", "program": "our DFT code", "energy_above_hull_meV_per_atom": 7, "magnetic_order": "ferromagnetic", "kind_of_order_is_decided_in_this_method": false}, "notes_on_the_results": {"notes": ["The remaining notes are on the crystal's structure and ground state.", "The magnetic order is undecided, since the lowest states are too close to rank with confidence.", "The gap depends on the order: in r²SCAN+U and on the same k-points, another state, with opposed spins and no net moment, has a gap that is 0.13 eV wider.", "The electrons with a U may settle in several states, and this is the lowest that a search found in this cell."]}, "run_times": {"this_property": ["Our DFT code, r²SCAN+U single point with density of states, 2 runs (26 atoms, 80 k-points, 792-point k-mesh for the density of states, spin-polarised): 64 to 73 s each on 16 vCPUs (AMD EPYC).", "Of these, the runs added for the analysis of the shells (methods run: r²SCAN+U) used 19 vCPU-minutes.", "Of these, the runs added for the analysis of the band edges (methods run: r²SCAN+U) used 17 vCPU-minutes.", "A calculation may also rest on runs that weren't added for it."]}}